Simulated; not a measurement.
{"formula": "CsScSn2F8", "space_group": "P-1", "property": "refractive index and optical absorption", "method": {"name": "r²SCAN by independent particles, moved to HSE06's gap, without excitons, local fields, phonons or spin–orbit coupling", "program": "dft", "known_error": "In our tests on 54 crystals with direct gaps over 1.2 eV, it missed the refractive index measured below the gap by 3% on average, while Abbe numbers were about a quarter too high, and absorption near the edge was often only half the measured."}, "notes": ["The onsets rest on HSE06's gap, which is too narrow in such halides, and leave out excitons, which lower a real edge and so take back part of that error. In our tests on five, that gap lay from 1.5 eV under the measured edge of absorption to 0.3 above it.", "Coordinates of k are in the reciprocal axes of the conventional cell.", "The remaining notes are on the crystal's structure and ground state.", "The gap of a halide in r²SCAN is typically 25 to 35% too narrow, by our tests."], "caution": "The crystal's structure or ground state is in some doubt; see the notes after the results.", "structure": {"cell": {"a": 5.506, "b": 5.266, "c": 8.024, "alpha": 85.87, "beta": 92.4, "gamma": 84.2}, "sites": [["Cs", "1a", 0, 0, 0], ["Sc", "1b", 0, 0, 0.5], ["Sn", "2i", 0.4579, 0.4872, 0.289], ["F", "2i", 0.0946, 0.7115, 0.3565], ["F", "2i", 0.2534, 0.8592, 0.6839], ["F", "2i", 0.2568, 0.1908, 0.3835], ["F", "2i", 0.293, 0.4191, 0.0708]], "relaxed_in": "r²SCAN", "starting_structure": "a calculated one from the Alexandria database"}, "values": {"refractive_index_at_long_wavelengths": 1.66, "electronic_permittivity": 2.75, "refractive_index_at_589_nm": 1.7, "refractive_index_at_589_nm_by_polarisation": {"at 41° from b": 1.6, "at 46° from a": 1.66, "nearly perpendicular to the ab plane": 1.83}, "birefringence_at_long_wavelengths": 0.175, "birefringence_at_589_nm": 0.225, "abbe_number": 21, "onset_of_direct_absorption_at_1_per_μm_eV": 4.35, "onset_above_band_gap_eV": 0.28, "onset_of_direct_absorption_at_10_per_μm_eV": 4.4, "direct_absorption_at_589_nm_per_μm": 0, "efficiency_of_an_ideal_solar_cell_0.5_μm_thick_by_direct_absorption_percent": 0.0}, "ground_state": {"method": "r²SCAN", "program": "dft", "energy_above_hull_meV_per_atom": 46, "magnetic_order": "none"}, "notes_on_the_results": {"notes": ["Every transition is moved up by 0.66 eV, which makes the least direct gap 4.35 eV, as in HSE06. The band gap in HSE06 is 4.07 eV, and without phonons nothing is absorbed between the two.", "The transition across r²SCAN's least direct gap, at the zone-boundary point k = (0.5, 0.5, 0), is allowed: its Kane energy 2|p|²/m is 2.66 eV, as a mean over polarisations.", "Some polarisation reaches 1 per μm at 4.35 eV, and at 5.39 eV all of them do, a spread of 1.05 eV. The first polarisation lies nearly perpendicular to the ab plane and the last at 31° from b, 82° apart.", "Up to 11 eV, the mean ε₂, smoothed by 0.1 eV, has peaks of 3.3 at 4.6 eV, 2.7 at 7.0 eV and 2.2 at 9.5 eV.", "The remaining notes are on the crystal's structure and ground state.", "The crystal's relaxation moved far from the starting structure."]}, "run_times": {"this_property": ["HSE06 single point with band energies (12 atoms, 24 k-points, bands at 4 k-points): 21 s on 16 vCPUs (Intel Xeon).", "r²SCAN single point with independent-particle optics (12 atoms, 80 k-points, 103 bands, k·p interpolation between the k-points): 2.0 min on 4 vCPUs (Intel Xeon).", "r²SCAN single point with independent-particle optics (12 atoms, 80 k-points, 1 k-point for the optics, 30 empty bands): 47 s on 4 vCPUs (Intel Xeon).", "Together these used 17 vCPU-minutes."]}}